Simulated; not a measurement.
{"formula": "Sr3Mg2Cu4", "space_group": "C2/m", "property": "Bader charges", "method": {"name": "r²SCAN, with Bader's analysis of the density", "program": "our DFT code", "known_error": "In our tests on over 100 crystals, our DFT code's and VASP's mean charges of an element differed by 0.01 e in the median, and by about 0.3 e at most, in perchlorates, where our DFT code's match a calculation with all the electrons."}, "notes": ["Sites are numbered by element in the order of the structure's list, and are given only where an element's atoms differ by 0.05 e or more.", "A Bader charge is not an oxidation state: in a salt it's usually smaller, and in an alloy it also counts how the atoms share the space.", "Our own script averages the atoms' charges, and gives any maximum of the density on a bond between two like atoms of a non-metal or metalloid to those atoms.", "Electrons between the atoms, as in an electride, count as an atom's unless the density has a maximum there."], "values": {"mean_charges_e": {"Sr": 1.24, "Mg": 1.04, "Cu": -1.45}, "charges_of_unlike_sites_e": {"Sr1": 1.31, "Sr2": 1.21, "Cu1": -1.54, "Cu2": -1.37}, "mean_basin_volumes_Å3": {"Sr": 22.6, "Mg": 13.8, "Cu": 31.9}}, "structure": {"cell": {"a": 11.27, "b": 4.371, "c": 9.169, "beta": 98.98}, "sites": [["Sr", "2a", 0, 0, 0], ["Sr", "4i", 0.3733, 0, 0.622], ["Mg", "4i", 0.3239, 0, 0.2183], ["Cu", "4i", 0.0774, 0, 0.6206], ["Cu", "4i", 0.2616, 0, 0.932]], "relaxed_in": "r²SCAN", "starting_structure": "a calculated one from the Alexandria database"}, "ground_state": {"method": "r²SCAN", "program": "our DFT code", "energy_above_hull_meV_per_atom": 64, "magnetic_order": "none"}, "run_times": {"this_property": ["Our DFT code, r²SCAN single point with Bader charges (9 atoms, 432 k-points): 16 s on 16 vCPUs (AMD EPYC)."]}}